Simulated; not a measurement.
{"formula": "C6H8N10O10", "space_group": "P-1", "property": "spin–orbit splittings at the band edges", "method": {"name": "r²SCAN with spin–orbit coupling", "program": "dft", "known_error": "In our tests on 11 semiconductors with no atom heavier than tellurium, r²SCAN's split-off energies were typically 5% under the measured ones (in Carrier and Wei, arXiv:cond-mat/0403409), while its gaps are usually too narrow, and its spin splittings have had only one test against measurement (Sakano et al., arXiv:1205.3005)."}, "notes": ["The bands, and so the gap, were made self-consistent with spin–orbit coupling, with no atom moved.", "The crystal has an inversion, which with time reversal keeps every level twofold, so no band's spins are split.", "Coordinates of k are in the reciprocal axes of the conventional cell.", "The remaining notes are on the crystal's structure and ground state.", "In a crystal of molecules, the gap in r²SCAN+rVV10 was typically 35 to 45% narrower than by G₀W₀ in our tests."], "structure": {"cell": {"a": 6.609, "b": 6.692, "c": 8.065, "alpha": 79.37, "beta": 76.99, "gamma": 72.37}, "sites": [["C", "2i", 0.0565, 0.0533, 0.4279], ["C", "2i", 0.27, 0.2307, 0.2915], ["C", "2i", 0.4275, 0.3494, 0.2621], ["H", "2i", 0.0309, 0.6766, 0.0827], ["H", "2i", 0.0536, 0.329, 0.7046], ["H", "2i", 0.1683, 0.1237, 0.8392], ["H", "2i", 0.2132, 0.359, 0.8277], ["O", "2i", 0.1868, 0.5662, 0.4374], ["O", "2i", 0.2125, 0.1305, 0.4511], ["O", "2i", 0.2839, 0.5691, 0.926], ["O", "2i", 0.3561, 0.8637, 0.9292], ["O", "2i", 0.4898, 0.6444, 0.3297], ["N", "2i", 0.0229, 0.0931, 0.2714], ["N", "2i", 0.1011, 0.284, 0.8213], ["N", "2i", 0.1613, 0.2106, 0.1829], ["N", "2i", 0.3706, 0.5297, 0.3438], ["N", "2i", 0.3959, 0.6956, 0.8682]], "relaxed_in": "r²SCAN+rVV10", "starting_structure": "a measured one from the Crystallography Open Database"}, "values": {"r²SCAN_gap_without_the_coupling_eV": 2.56, "r²SCAN_gap_with_the_coupling_eV": 2.57, "valence_top_at": "near k = (0.42, 0.54, −0.04)", "conduction_bottom_at": "Γ", "valence_spin_splitting_meV": 0, "valence_spin_splitting_coefficient_α_eV_Å": 0, "conduction_spin_splitting_meV": 0, "conduction_spin_splitting_coefficient_α_eV_Å": 0}, "ground_state": {"method": "r²SCAN+rVV10", "program": "dft", "energy_above_hull_meV_per_atom": 554, "magnetic_order": "none"}, "notes_on_the_results": {"notes": ["Without the coupling, neither edge is a threefold level that lies clear of the other bands, so no split-off energy is given."]}, "run_times": {"this_property": ["r²SCAN single point, 2 runs (34 atoms): 7 s (32 k-points) and 14 s (120 k-points) on 16 vCPUs (AMD EPYC).", "r²SCAN single point with band energies, 2 runs (34 atoms, 32 k-points): 9 s (bands at 46 k-points) and 19 s (bands at 130 k-points) on 16 vCPUs (AMD EPYC).", "r²SCAN+SOC single point with band energies (34 atoms, 32 k-points, with a search for the band edges over many further k-points): 17 s on 16 vCPUs (AMD EPYC).", "Together these used 18 vCPU-minutes."]}}